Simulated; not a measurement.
{"formula": "Ag3BiTe4", "space_group": "C2/m", "property": "lattice thermal conductivity", "of": {"temperature_K": 600}, "method": {"name": "the phonons' Boltzmann equation by relaxation times, with three-phonon and isotope scattering but none by electrons, and wave-like tunnelling between branches, on forces from r²SCAN+rVV10", "program": "The DFT code and phono3py 4.13, with our own scripts for the force constants", "known_error": "In our tests near 300 K, some in PBEsol, crystals that were too anharmonic for this method or had imaginary modes came out at 0.3 to 4 times the measured value."}, "notes": ["The crystal is taken as perfectly ordered, and any mixing of its elements on one kind of site, as in a solid solution, would usually lower the conductivity, and greatly if their masses differ widely.", "An element's sites are numbered in the order in which the structure lists them.", "The supercells' electrons are smeared by 0.2 eV, which weakens any anomaly that comes from the Fermi surface.", "Wavevectors q are in the reciprocal axes of the conventional cell.", "The vibrations are calculated without spin–orbit coupling, which can shift them with such heavy atoms."], "caution": "Some of these results are doubtful; see the notes after them.", "structure": {"cell": {"a": 11.751, "b": 8.453, "c": 4.378, "beta": 89.91}, "sites": [["Ag", "2a", 0, 0, 0], ["Ag", "4f", 0.25, 0.25, 0.5], ["Bi", "2b", 0, 0.5, 0], ["Te", "4h", 0, 0.2375, 0.5], ["Te", "4i", 0.24, 0, 0.9053]], "relaxed_in": "r²SCAN+rVV10", "starting_structure": "a calculated one from the Alexandria database"}, "values": {"conductivity_W_per_m_K": null}, "ground_state": {"method": "r²SCAN+rVV10", "program": "dft", "energy_above_hull_meV_per_atom": 42, "magnetic_order": "none"}, "notes_on_the_results": {"notes": ["The conductivity isn't settled, since the fitted force constants give imaginary phonons, among them a long sound wave of 10i cm⁻¹ at q = (0, 0, 1/11) (in the Brillouin zone of C2/m), with 67% of its kinetic energy on Te (35% on Te1 and 33% on Te2) and 26% on Ag (24% on Ag2), which may be the fit's error or a real instability.", "With the imaginary modes simply left out, phono3py gives 0.61 W/(m K) at 600 K, as a mean over directions, with principal values from 0.55 to 0.71. That is by relaxation times and tunnelling, and without four-phonon scattering. It may be far off, and counts as no value. In our test in DFT, five real crystals with modes of up to 110i cm⁻¹ came out at 0.3 to 1.9 times their measured conductivities.", "In r²SCAN+rVV10 the crystal has no gap, or one of under 0.1 eV. Heat that electrons carry, which is most of a good metal's, is left out, and so is their scattering of phonons. In our test, InAs, InSb and black phosphorus, whose calculated gaps are under 0.1 eV, came within 13% of their measured conductivities. Cu, TiC and θ-TaN came within 15% of the lattice's part in published calculations that have that scattering, but W was 4 times as high. Al was about 2 to 3.5 times as high as published even without it. TiN, HfN, TaC and NbC, which were checked for their high values, were 4 to 9 times as high as published lattice parts.", "Its harmonic spectrum, by frozen waves, leaves it unsettled whether any mode is imaginary. The lowest came out at 17i cm⁻¹ at q = (0, 0, 1/6)."]}, "run_times": {"this_property": ["Drawing of randomly displaced supercells: 2 s on 4 vCPUs (AMD EPYC).", "r²SCAN+rVV10 single point, 182 runs: from 17 s (32 atoms, 18 k-points) to 70 s (40 atoms, 32 k-points) on 16 vCPUs (AMD EPYC), summing to 91 min.", "phono3py, harmonic phonons, after a fit of force constants to given forces (8 atoms, 1,350 q-points): 37 s on 16 vCPUs (AMD EPYC).", "phono3py, phonon Boltzmann transport by relaxation times with three-phonon scattering, after a fit of force constants to given forces (8 atoms, 1,350 q-points): 3.7 min on 16 vCPUs (AMD EPYC).", "Together these used 25 vCPU-hours."]}}